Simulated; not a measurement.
{"formula": "C6H4N4O2Zn", "space_group": "P2_12_12_1", "property": "Bader charges", "method": {"name": "r²SCAN+rVV10, with Bader's analysis of the density", "program": "our DFT code", "known_error": "In our tests on over 100 crystals, our DFT code's and VASP's mean charges of an element differed by 0.01 e in the median, and by about 0.3 e at most, in perchlorates, where our DFT code's match a calculation with all the electrons."}, "notes": ["Sites are numbered by element in the order of the structure's list, and are given only where an element's atoms differ by 0.05 e or more.", "A Bader charge is not an oxidation state: in a salt it's usually smaller, and in an alloy it also counts how the atoms share the space.", "Our own script averages the atoms' charges, and gives any maximum of the density on a bond between two like atoms of a non-metal or metalloid to those atoms.", "The remaining notes are on the crystal's structure and ground state.", "r²SCAN makes azides too stable beside N₂. So an azide can seem stable though the real one would release energy by giving off N₂.", "The gap in r²SCAN+rVV10 is typically 20 to 30% too narrow, by our tests."], "caution": "The crystal's structure or ground state is in some doubt; see the notes after the results.", "values": {"mean_charges_e": {"Zn": 1.34, "C": 0.47, "O": -1.27, "N": -0.51, "H": 0.11}, "charges_of_unlike_sites_e": {"C1": 0.52, "C2": 1.75, "C3": 0.01, "C4": 0.54, "C5": 0.0, "C6": -0.03, "N1": -0.47, "N2": -1.36, "N3": -0.2, "N4": -0.02}, "mean_basin_volumes_Å3": {"Zn": 10.2, "C": 9.6, "O": 15.9, "N": 13.7, "H": 6.3}}, "structure": {"cell": {"a": 5.832, "b": 10.124, "c": 12.516}, "sites": [["Zn", "4a", 0.194, 0.1732, 0.012], ["C", "4a", 0.0279, 0.5434, 0.0147], ["C", "4a", 0.0579, 0.6461, 0.6872], ["C", "4a", 0.0556, 0.6113, 0.8037], ["C", "4a", 0.0985, 0.0177, 0.659], ["C", "4a", 0.1876, 0.6372, 0.9838], ["C", "4a", 0.2033, 0.671, 0.8765], ["O", "4a", 0.0882, 0.0889, 0.8713], ["O", "4a", 0.201, 0.7311, 0.6574], ["N", "4a", 0.1266, 0.6889, 0.4275], ["N", "4a", 0.1111, 0.9837, 0.5559], ["N", "4a", 0.1512, 0.6777, 0.3321], ["N", "4a", 0.1788, 0.6652, 0.2423], ["H", "4a", 0.0106, 0.513, 0.0973], ["H", "4a", 0.2116, 0.9671, 0.714], ["H", "4a", 0.1723, 0.2575, 0.3484], ["H", "4a", 0.2021, 0.3191, 0.5436]], "relaxed_in": "r²SCAN+rVV10", "starting_structure": "a measured one from the Crystallography Open Database"}, "ground_state": {"method": "r²SCAN+rVV10", "program": "our DFT code", "energy_above_hull_meV_per_atom": 269, "magnetic_order": "none"}, "notes_on_the_results": {"notes": ["The basins leave out 3% of the cell, where the density is under 0.001 electrons per bohr³.", "The remaining notes are on the crystal's structure and ground state.", "Its volume ends 7% smaller than in the measured structure from which it began."]}, "run_times": {"this_property": ["Our DFT code, r²SCAN+rVV10 single point with Bader charges (68 atoms, 60 k-points): 65 s on 16 vCPUs (AMD EPYC)."]}}